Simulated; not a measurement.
{"series": "Loss of OCH2CF3 from MMe2(OCH2CF3) as a radical, in the gas", "what_changes": "the central atom, M", "about": "These values are gathered from the members' own records, and the series may have further members that aren't given here. A pair of members is compared in the methods that have both. The methods disagree on it if two put it in opposite orders, each by more than any stated margin, and it's otherwise too close to tell if one is within that margin. Signs are counted likewise. A percentage is null where the mean size is within the margin. Agreement between methods doesn't show that they're right.", "quantities": [{"quantity": "the reaction's enthalpy at 298 K, in kJ/mol", "methods_and_checks": ["Single points, in Gaussian bases, on PBE0-D3(BJ) structures, with shared vibrational and spin–orbit terms. CCSD(T) is in a triple-zeta basis, with MP2's correction to quadruple zeta. A member may never have been made. The check that follows covers only the members that are marked as within it. On 36 measured main-group bond enthalpies (nearly all to H, halogens or alkyls, and none of them to Ga or In), ωB97M-V is off by a mean of 10 kJ/mol (3.1%), and passes the marks that were set beforehand."], "members": [{"member": "BMe2(OCH2CF3)", "ωB97M-V": 578.1, "PBE0-D3(BJ)": 551.0, "r²SCAN-D4": 539.5, "ωB97M(2)": 581.5, "CCSD(T)": 582.2}, {"member": "AlMe2(OCH2CF3)", "ωB97M-V": 510.1, "PBE0-D3(BJ)": 475.9, "r²SCAN-D4": 476.8, "ωB97M(2)": 509.1, "CCSD(T)": 512.6}, {"member": "GaMe2(OCH2CF3)", "ωB97M-V": 416.7, "PBE0-D3(BJ)": 399.3, "r²SCAN-D4": 398.2, "ωB97M(2)": 427.2, "CCSD(T)": 432.5}, {"member": "InMe2(OCH2CF3)", "ωB97M-V": 361.5, "PBE0-D3(BJ)": 341.1, "r²SCAN-D4": 340.3, "ωB97M(2)": 368.0, "CCSD(T)": 370.1}], "agreement": {"margin": 4.0, "all methods": {"on_each_member's_sign": {"agree": 4, "disagree": 0}, "on_each_pair's_order": {"agree": 6, "disagree": 0}}, "PBE0-D3(BJ) against ωB97M-V": {"on_each_member's_sign": {"agree": 4, "disagree": 0}, "on_each_pair's_order": {"agree": 6, "disagree": 0}, "mean_difference": -24.8, "mean_absolute_difference_as_percent_of_the_mean_size": 5.3, "mean_absolute_difference_in_changes_between_members_as_percent_of_their_mean_size": 7.7}, "r²SCAN-D4 against ωB97M-V": {"on_each_member's_sign": {"agree": 4, "disagree": 0}, "on_each_pair's_order": {"agree": 6, "disagree": 0}, "mean_difference": -27.9, "mean_absolute_difference_as_percent_of_the_mean_size": 6.0, "mean_absolute_difference_in_changes_between_members_as_percent_of_their_mean_size": 9.7}, "ωB97M(2) against ωB97M-V": {"on_each_member's_sign": {"agree": 4, "disagree": 0}, "on_each_pair's_order": {"agree": 6, "disagree": 0}, "mean_difference": 4.85, "mean_absolute_difference_as_percent_of_the_mean_size": 1.1, "mean_absolute_difference_in_changes_between_members_as_percent_of_their_mean_size": 5.1}, "CCSD(T) against ωB97M-V": {"on_each_member's_sign": {"agree": 4, "disagree": 0}, "on_each_pair's_order": {"agree": 6, "disagree": 0}, "mean_difference": 7.75, "mean_absolute_difference_as_percent_of_the_mean_size": 1.7, "mean_absolute_difference_in_changes_between_members_as_percent_of_their_mean_size": 6.0}}}, {"quantity": "the length of the bond that breaks, in Å", "methods_and_checks": ["Relaxed in PBE0-D3(BJ), in the DFT code. On 33 measured gas-phase bond lengths, PBE0-D3(BJ) is off by a mean of 0.009 Å (0.5%), and passes the marks that were set beforehand."], "members": [{"member": "BMe2(OCH2CF3)", "PBE0-D3(BJ)": 1.371}, {"member": "AlMe2(OCH2CF3)", "PBE0-D3(BJ)": 1.714}, {"member": "GaMe2(OCH2CF3)", "PBE0-D3(BJ)": 1.812}, {"member": "InMe2(OCH2CF3)", "PBE0-D3(BJ)": 2.038}]}]}